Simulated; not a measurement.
{"formula": "KLiCd3O4", "space_group": "Cm", "property": "spin–orbit splittings at the band edges", "method": {"name": "r²SCAN with spin–orbit coupling", "program": "dft", "known_error": "In our tests on 11 semiconductors with no atom heavier than tellurium, r²SCAN's split-off energies were typically 5% under the measured ones (in Carrier and Wei, arXiv:cond-mat/0403409), while its gaps are usually too narrow, and its spin splittings have had only one test against measurement (Sakano et al., arXiv:1205.3005)."}, "notes": ["The bands, and so the gap, were made self-consistent with spin–orbit coupling, with no atom moved.", "The remaining notes are on the crystal's structure and ground state.", "The gap of an oxide of Zn, Cd, In or tetravalent Sn in r²SCAN is often half the real one."], "caution": "Some of these results are doubtful; see the notes after them.", "values": {"r²SCAN_gap_without_the_coupling_eV": 1.14, "r²SCAN_gap_with_the_coupling_eV": 1.14, "valence_top_at": "Γ", "conduction_bottom_at": "Γ", "valence_spin_splitting_meV": 0, "valence_spin_splitting_coefficient_α_eV_Å": 0.11, "conduction_spin_splitting_meV": 0, "conduction_spin_splitting_coefficient_α_eV_Å": "under 0.05"}, "structure": {"cell": {"a": 11.818, "b": 3.609, "c": 8.622, "beta": 132.61}, "sites": [["K", "2a", 0, 0, 0], ["Li", "2a", 0.435, 0, 0.6578], ["Cd", "2a", 0.1827, 0, 0.8296], ["Cd", "2a", 0.6909, 0, 0.4817], ["Cd", "2a", 0.8729, 0, 0.2635], ["O", "2a", 0.2741, 0, 0.6807], ["O", "2a", 0.4511, 0, 0.199], ["O", "2a", 0.6442, 0, 0.937], ["O", "2a", 0.9067, 0, 0.5402]], "relaxed_in": "r²SCAN", "starting_structure": "a calculated one, made by putting other elements into a structure from the Materials Project or the Crystallography Open Database and relaxing it with the learned potential PET-OMat"}, "ground_state": {"method": "r²SCAN", "program": "dft", "energy_above_hull_meV_per_atom": 1, "magnetic_order": "none"}, "notes_on_the_results": {"notes": ["r²SCAN's gap with the coupling, 1.14 eV, is well under HSE06's with spin–orbit coupling, 2.04, which can make the spin splittings many times too large.", "Without the coupling, neither edge is a threefold level that lies clear of the other bands, so no split-off energy is given.", "Spins at the valence edge: the band's two branches lie within 1 meV of each other. Near Γ they part by 2αk, with a linear coefficient α of 0.11 eV Å along [0 1 0] and next to nothing across it. The spins keep mostly to one axis, along [3 0 2]. Their component along it makes up 98% of their squared length, with each direction of k weighted by its splitting squared. Rashba's pattern makes up 61% of the spins' squared length, with the same weights.", "Spins at the conduction edge: the band's two branches lie within 1 meV of each other. Near Γ they have no splitting that is linear in k, or one with a coefficient under 0.05 eV Å. The fit gives about 0.011, which is too small to be resolved here."]}, "run_times": {"this_property": ["r²SCAN+SOC single point with band energies (9 atoms, 81 k-points, with a search for the band edges over many further k-points): 15 s on 16 vCPUs (AMD EPYC)."]}}